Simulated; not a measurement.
{"series": "The residual resistivity of aluminides with W on sites of the other element, about 3 for each 100 of all the crystal's sites", "what_changes": "the host", "about": "These values are gathered from the members' own records, and the series may have further members that aren't given here. A pair of members is compared in the methods that have both. The methods disagree on it if two put it in opposite orders, each by more than any stated margin, and it's otherwise too close to tell if one is within that margin. Signs are counted likewise. A percentage is null where the mean size is within the margin. Agreement between methods doesn't show that they're right.", "quantities": [{"quantity": "the residual resistivity, in µΩ·cm", "methods_and_checks": ["The Kubo–Greenwood formula on plane-wave DFT in VASP, with our own extrapolation from an added scattering rate η to none, in three random supercells of about 200 sites, with their atoms at rest after relaxations by a learned potential and then PBEsol. The cells' scatter leaves a value unsure by several per cent or more, in all the methods alike, so close members' order is unsure. We didn't calculate whether a crystal would hold so much disorder. We compared about 680 of our results with about 3 defects for each 100 sites, in PBEsol, with the dilute limit by another method and program, which they needn't match exactly. In hosts with ample carriers, about 530 defects with no spin gave a median of 0.99 times that limit, with four fifths between 0.78 and 1.22 times, and all between 0.3 and 2.5. Another 70 weak scatterers, whose limit is under 5 µΩ·cm, gave 0.8 to 2.3 times, and 34 that were run with spin 0.2 to 1.9. In semimetals and other hosts with few carriers, 46 gave 0.1 to 3.3 times. That leaves out the cases that we call unresolved and ten whose guests lay in another place, and no larger amount was compared. The functionals share these errors, so their spread is no bound on them. This method narrowly passed its lab check on crystals. r²SCAN (or PBEsol, for three with moments) was off by a factor of 1.32 on average, where our limit for passing is 1.35, against the measured residual resistivities of 21 crystals with 2 to 26% of vacancies or solutes. It gave 0.6 to 1.3 times the measured value, but 3.5 times for one nitride whose perfect crystal is unstable. It put in the right order all ten pairs that differ only in amount, and whose measured values differ by over 20%. None had interstitials or exchanged atoms, and none was of NiAl, TiN, Ru, Mo, Rh or Ir."], "members": [{"member": "IrAl (CsCl type), with 2.8 for each 100 of all its sites, which is 6% of its Ir sites", "note": "In r²SCAN, PBEsol and LDA a higher range of η moves the value by over 20%. Spin–orbit coupling, which these values lack, raised the resistivity of a lone defect of their sort by 17% in our other runs.", "r²SCAN": 39.8, "PBEsol": 42.7, "LDA": 41.6}, {"member": "RhAl (CsCl type), with 2.8 for each 100 of all its sites, which is 6% of its Rh sites", "note": "In r²SCAN, PBEsol and LDA a higher range of η moves the value by over 20%.", "r²SCAN": 67.9, "PBEsol": 69.7, "LDA": 67.3}], "agreement": {"margin": 2.0, "all methods": {"on_each_member's_sign": {"agree": 2, "disagree": 0}, "on_each_pair's_order": {"agree": 1, "disagree": 0}}, "PBEsol against r²SCAN": {"on_each_member's_sign": {"agree": 2, "disagree": 0}, "on_each_pair's_order": {"agree": 1, "disagree": 0}, "mean_difference": 2.35, "mean_absolute_difference_as_percent_of_the_mean_size": 4.4, "mean_absolute_difference_in_changes_between_members_as_percent_of_their_mean_size": 3.9}, "LDA against r²SCAN": {"on_each_member's_sign": {"agree": 2, "disagree": 0}, "on_each_pair's_order": {"agree": 1, "disagree": 0}, "mean_difference": 0.6, "mean_absolute_difference_as_percent_of_the_mean_size": 2.2, "mean_absolute_difference_in_changes_between_members_as_percent_of_their_mean_size": 8.5}}}]}